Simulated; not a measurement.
{"formula": "Cr3SnN", "space_group": "P-4m2", "property": "orbital make-up of the electronic states", "method": {"name": "r²SCAN, with Löwdin's projections of the states", "program": "our DFT code", "known_error": "In our tests on 61 crystals, our DFT code and VASP agreed within 0.05 eV on a centre and 1 point on a share nine times in ten, but another choice of orbitals often changes a share by 10 to 60% of itself, and typically moves a centre by 0.1 eV, or by 0.3 for an early metal's d and 0.7 for a metal's p."}, "notes": ["Our DFT code projects the states on free atoms' orbitals, made orthogonal by Löwdin's method, and our own script averages over energy, so counts and shares are approximate.", "A shell's centre is the mean energy of the middle 80% of its filled states, over all its element's atoms, and its marks are the means around their 10% and 90% points. Its count includes its share of the bonds, so a formally empty shell has one too.", "What a shell has below the lowest energy that is counted, as in the 2s bands of N, O and F, is left out, so its count can be short.", "Energies are from the Fermi level, and states are counted down to −12 eV, or −17 for Sn 5s. A shell may have gaps between its marks, so its centre is a mean and needn't be a level. Weight in a distant band can pull a mark far out, and the centre too.", "Densities of states are of both spins, and are converged to about 5%, except beside narrow peaks and in dips. Those at the Fermi level are averaged over about 0.1 eV, so beside a steep edge they take in its tail.", "The rest of the states lies in shells that aren't named, such as most elements' outer s, or in no orbital, as between the atoms. Most metals' empty p shells aren't projected on, so their neighbours' counts and shares take in part of that weight.", "These states are calculated without spin–orbit coupling, which would split Sn 5p.", "The remaining notes are on the crystal's structure and ground state.", "A non-collinear magnetic order, of which none was calculated, may be lower.", "r²SCAN can give a metal moments that are too large, or that the real one lacks, and can choose the wrong order.", "r²SCAN's large moments on Cr made several metals' volumes over 5% too large in our tests.", "r²SCAN puts the magnetic metals Cr, Fe and Co too low in energy beside many of their compounds, so this crystal's energy above the hull may be too high."], "caution": "The crystal's structure or ground state is in some doubt; see the notes after the results.", "values": {"filled_shells": {"Cr 3d": {"electrons_per_atom": 4.9, "centre_eV": -2.4, "lower_mark_eV": -5.4, "upper_mark_eV": -0.7}, "Sn 5s": {"electrons_per_atom": 1.4, "centre_eV": -8.64, "lower_mark_eV": -9.7, "upper_mark_eV": -3.6}, "Sn 5p": {"electrons_per_atom": 3.1, "centre_eV": -3.66, "lower_mark_eV": -6.2, "upper_mark_eV": -1.1}, "N 2p": {"electrons_per_atom": 4.3, "centre_eV": -5.35, "lower_mark_eV": -6.8, "upper_mark_eV": -2.2}}, "states_at_the_fermi_level_per_eV_per_atom": 0.55, "mean_states_per_eV_per_atom_in_ranges_from_the_fermi_level": {"−1.5 to 0 eV": 0.71, "−0.3 to 0 eV": 0.63, "0 to 0.3 eV": 0.5, "0 to 1.5 eV": 0.58}, "shares_at_the_fermi_level_percent": {"Cr 3d": 73, "Sn 5p": 13, "Sn 5s": 5, "N 2p": 3, "the rest": 6}, "states_at_the_fermi_level_per_eV_per_atom_of_its_element": {"Cr 3d": 0.68, "Sn 5s": 0.15, "Sn 5p": 0.36, "N 2p": 0.071}}, "structure": {"cell": {"a": 4.145, "c": 4.035}, "sites": [["Cr", "1a", 0, 0, 0], ["Cr", "2g", 0, 0.5, 0.4602], ["Sn", "1b", 0.5, 0.5, 0], ["N", "1d", 0, 0, 0.5]], "relaxed_in": "r²SCAN", "starting_structure": "a calculated one from the Materials Project"}, "ground_state": {"method": "r²SCAN", "program": "our DFT code", "energy_above_hull_meV_per_atom": 103, "magnetic_order": "antiferromagnetic", "kind_of_order_is_decided_in_this_method": false}, "notes_on_the_results": {"notes": ["Within 1.5 eV of the Fermi level the density of states, per eV and atom and averaged over about 0.1 eV, is highest (1.14) at −1.10 eV. It stays above half of that from −2.63 to −0.78 eV, which reaches beyond those 1.5 eV. Within 1.5 eV of the Fermi level it is lowest (0.37) at −0.55 eV.", "The remaining notes are on the crystal's structure and ground state.", "The crystal's relaxation began in space group Pm-3m with 5 atoms in the primitive cell, and didn't keep that symmetry.", "The magnetic order is undecided, since the lowest states are too close to rank with confidence."]}, "run_times": {"this_property": ["Our DFT code, r²SCAN single point with density of states (10 atoms, 405 k-points, 2,048-point k-mesh for the density of states, spin-polarised): 33 s on 16 vCPUs (AMD EPYC)."]}}